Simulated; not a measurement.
{"formula": "CeRhIn", "space_group": "P-62m", "property": "electron–phonon coupling and superconductivity", "method": {"name": "An attempt at harmonic phonons and their coupling to the electrons by linear response in r²SCAN, without spin–orbit coupling, and then at the isotropic Eliashberg equations, with an assumed μ* of 0.13, the conventional value (arXiv:cond-mat/9604124), which we take at the phonons' root mean square energy", "program": "dft", "known_error": "In our tests on 39 superconductors it gave 0.3 to 5.5 times the measured transition temperature, and typically 1.3 times, on 20 its λ was typically 1.5 times the value inferred from experiment, and a few metals that hardly superconduct, or don't, got transitions of up to 12 K, but no crystal in those tests has f electrons among its bands."}, "notes": ["r²SCAN treats the f electrons of Ce as ordinary band electrons, which is wrong where they are nearly localised. Their repulsion, which is left out, makes them heavier, and can break pairs or bind them without phonons, so the real heat capacity and transition may be quite different. Spin–orbit coupling is left out, which may matter with Ce.", "The remaining notes are on the crystal's structure and ground state.", "A real form can lie above another if it is made at high pressure or temperature. DFT can also misrank two forms, as r²SCAN puts rutile above anatase, and hcp Co above bcc.", "r²SCAN leaves the 4f electron of trivalent Ce at the Fermi level, which can make an insulator a metal. A partly filled 4f shell has several states in r²SCAN, and a calculation can end in one that is up to 0.1 eV per atom above the lowest.", "r²SCAN can give a metal moments that are too large, or that the real one lacks, and can choose the wrong order."], "caution": "Some of these results are doubtful; see the notes after them.", "values": {"electron_phonon_coupling_lambda": null, "superconducting_temperature_K": null}, "structure": {"cell": {"a": 7.59, "c": 4.025}, "sites": [["Ce", "3f", 0.4135, 0, 0], ["Rh", "1a", 0, 0, 0], ["Rh", "2d", "1/3", "2/3", 0.5], ["In", "3g", 0.7523, 0, 0.5]], "relaxed_in": "r²SCAN", "starting_structure": "a calculated one from the Materials Project"}, "ground_state": {"method": "r²SCAN", "program": "dft", "energy_above_hull_meV_per_atom": 34, "magnetic_order": "ferromagnetic", "kind_of_order_is_decided_in_this_method": false}, "notes_on_the_results": {"notes": ["No value is given. The ground state has moments, which a run in PBEsol didn't keep, and this calculation is of the crystal without them.", "The run's numbers follow all the same. They may be far off.", "The DFT code relaxed the crystal again in r²SCAN, where its volume is 2.5% smaller. Linear response gave its harmonic phonons and their coupling to the electrons, on a mesh that stands for a supercell 12 Å wide. The electrons' smearing of 0.4 eV, with which the phonons were calculated, can hide a weak charge-density wave. For the sums over the Fermi surface, the phonons and their coupling were interpolated onto a much denser mesh.", "Coupling: λ = 0.44, with 1.57 states per eV per atom at r²SCAN's Fermi level. The phonons that couple have a logarithmic mean of 7.8 meV and a root mean square of 10.5 meV, so λ⟨ω²⟩ = 48 meV². That product goes inversely as the mass of the atoms that move, so it weighs light atoms most, and compares the strength of scattering only between crystals of like masses. The highest phonon is 24.9 meV.", "Phonons under 8.0 meV give half of λ. By wavevector, the 39% of the zone that couples most strongly gives half. The three lowest of the 27 branches give 40%. By the atoms that move, Ce gives 0.15, Rh gives 0.16 and In gives 0.13.", "Transition: the isotropic Eliashberg equations give 0.26 K with an assumed repulsion of μ* = 0.13 at the phonons' root mean square energy, 0.53 K with 0.10 and 0.10 K with 0.16. McMillan's formula gives 0.31 K, and Allen and Dynes's 0.32 K.", "The anisotropic equations, which let the gap vary over the Fermi surface as it can in a clean crystal, and follow the density of states away from the Fermi level, give 0.46 K. At a quarter of that temperature, the middle 90% of the states at the Fermi level have gaps of 0.037 to 0.101 meV, a spread of 111% of their mean. With a transition under 1 K, that spread is unsure, and isn't among the values.", "The coupling makes the electrons 1 + λ = 1.44 times as heavy, and with that their heat capacity over the temperature is γ = 15.92 mJ/(mol K²) per formula unit. The bands alone give a plasma energy of E = 2.0 eV and a Fermi speed of v = 0.15 × 10⁶ m/s, in the mean over directions. Without defects, the London penetration depth is then ħc√(1 + λ)/E = 117 nm. Mitrović's fit gives a superconducting gap of Δ = 0.0392 meV for the isotropic transition, and so a coherence length of ħv/(πΔ(1 + λ)) = 548 nm.", "With an eighth of the points on the mesh for the Fermi surface, λ comes out 3% higher, and the transition within 0.1 K. The density of states on the mesh for the Fermi surface is 3% above the converged one, so λ is probably about as much too high. The figure that is given for the states at the Fermi level is the converged one, and not the mesh's. The phonons' own mesh wasn't refined. At q = (0, 0, 0.5) and q = (0.5, 0, 0.5) in the reciprocal axes of the cell that is given, where a distortion would double the primitive cell, the phonons are merely interpolated, so an instability there could be missed.", "The remaining notes are on the crystal's structure and ground state.", "The crystal lies 34 meV per atom above another structure of this formula, one built by analogy with a form of LuRhIn, in space group Pnma.", "The magnetic order is undecided, since the lowest states are too close to rank with confidence."]}, "run_times": {"this_property": ["r²SCAN single point, 2 runs (9 atoms): 10 s (54 k-points) and 21 s (637 k-points) on 4 vCPUs (AMD EPYC).", "r²SCAN relaxation (9 atoms, 225 k-points, 5 steps): 28 s on 4 vCPUs (AMD EPYC).", "r²SCAN DFPT electron–phonon coupling with its ground state, Boltzmann resistivity and Eliashberg equations (9 atoms, 324 k-points, 12-point q-mesh, 6,144-point fine k- and q-mesh): 24 min on 60 vCPUs (Intel Xeon).", "Together these used 24 vCPU-hours."]}}